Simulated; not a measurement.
{"series": "surface segregation, as the face changes (dopant: B; crystal: Ge; cover: Cl)", "what_changes": "the face", "about": "These values are gathered from the members' own records, and the series may have further members that aren't given here. A pair of members is compared in the methods that have both. The methods disagree on it if two put it in opposite orders, each by more than any stated margin, and it's otherwise too close to tell if one is within that margin. Signs are counted likewise. A percentage is null where the mean size is within the margin. Agreement between methods doesn't show that they're right.", "quantities": [{"quantity": "the segregation energy from a deep layer to the lowest site in the outermost layer of the atoms that it replaces, with any cover left in place, in eV", "methods_and_checks": ["Plane-wave PAW DFT on slabs in the DFT code, with no zero-point terms. The structures were relaxed with r²SCAN+rVV10, and any other method is a single point on those. This sort of step missed our check against measurements. Against 6 measured segregation enthalpies on Si(001) and Ge(001), r²SCAN+rVV10 was off by 0.29 eV on average (53% of their mean size), and too low in 4. On the same structures the error was 0.30 eV (53%) in HSE06-D3(BJ), 0.26 eV (47%) in rev-vdW-DF2, 0.28 eV (51%) in RPBE. Of 9 differences over 0.3 eV between those cases, r²SCAN+rVV10 had the right sign in 8, and was off by 0.39 eV (72%) on average. The references are all one laboratory's, from growth that may not have reached equilibrium, and no compound was checked. RPBE has no dispersion term, so can put a state that dispersion binds, as it does a large adsorbed molecule, far too high. The methods' agreement is therefore also counted without it. "], "members": [{"member": "(001)-2×1, in a cell of four dimers", "r²SCAN+rVV10": -0.04, "HSE06-D3(BJ)": -0.02, "rev-vdW-DF2": -0.08, "RPBE": -0.08}, {"member": "(110)", "r²SCAN+rVV10": -0.5, "HSE06-D3(BJ)": -0.52, "rev-vdW-DF2": -0.49, "RPBE": -0.54}], "agreement": {"margin": 0.03, "all methods but RPBE": {"on_each_member's_sign": {"agree": 1, "disagree": 0, "too_close_to_tell": 1}, "on_each_pair's_order": {"agree": 1, "disagree": 0}}, "all methods": {"on_each_member's_sign": {"agree": 1, "disagree": 0, "too_close_to_tell": 1}, "on_each_pair's_order": {"agree": 1, "disagree": 0}}, "HSE06-D3(BJ) against r²SCAN+rVV10": {"on_each_member's_sign": {"agree": 1, "disagree": 0, "too_close_to_tell": 1}, "on_each_pair's_order": {"agree": 1, "disagree": 0}, "mean_difference": 0.0, "mean_absolute_difference_as_percent_of_the_mean_size": 7.4, "mean_absolute_difference_in_changes_between_members_as_percent_of_their_mean_size": 8.7}, "rev-vdW-DF2 against r²SCAN+rVV10": {"on_each_member's_sign": {"agree": 2, "disagree": 0}, "on_each_pair's_order": {"agree": 1, "disagree": 0}, "mean_difference": -0.015, "mean_absolute_difference_as_percent_of_the_mean_size": 9.3, "mean_absolute_difference_in_changes_between_members_as_percent_of_their_mean_size": 10.9}, "RPBE against r²SCAN+rVV10": {"on_each_member's_sign": {"agree": 2, "disagree": 0}, "on_each_pair's_order": {"agree": 1, "disagree": 0}, "mean_difference": -0.04, "mean_absolute_difference_as_percent_of_the_mean_size": 14.8, "mean_absolute_difference_in_changes_between_members_as_percent_of_their_mean_size": 0.0}}}, {"quantity": "the segregation energy from a deep layer to the lowest site in the second outermost layer of the atoms that it replaces, with any cover left in place, in eV", "methods_and_checks": ["Plane-wave PAW DFT on slabs in the DFT code, with no zero-point terms. The structures were relaxed with r²SCAN+rVV10, and any other method is a single point on those. This sort of step missed our check against measurements. Against 6 measured segregation enthalpies on Si(001) and Ge(001), r²SCAN+rVV10 was off by 0.29 eV on average (53% of their mean size), and too low in 4. On the same structures the error was 0.30 eV (53%) in HSE06-D3(BJ), 0.26 eV (47%) in rev-vdW-DF2, 0.28 eV (51%) in RPBE. Of 9 differences over 0.3 eV between those cases, r²SCAN+rVV10 had the right sign in 8, and was off by 0.39 eV (72%) on average. The references are all one laboratory's, from growth that may not have reached equilibrium, and no compound was checked. RPBE has no dispersion term, so can put a state that dispersion binds, as it does a large adsorbed molecule, far too high. The methods' agreement is therefore also counted without it. "], "members": [{"member": "(001)-2×1, in a cell of four dimers", "r²SCAN+rVV10": -0.01, "HSE06-D3(BJ)": -0.01, "rev-vdW-DF2": -0.03, "RPBE": -0.06}, {"member": "(110)", "r²SCAN+rVV10": -0.26, "HSE06-D3(BJ)": -0.29, "rev-vdW-DF2": -0.23, "RPBE": -0.25}], "agreement": {"margin": 0.03, "all methods but RPBE": {"on_each_member's_sign": {"agree": 1, "disagree": 0, "too_close_to_tell": 1}, "on_each_pair's_order": {"agree": 1, "disagree": 0}}, "all methods": {"on_each_member's_sign": {"agree": 1, "disagree": 0, "too_close_to_tell": 1}, "on_each_pair's_order": {"agree": 1, "disagree": 0}}, "HSE06-D3(BJ) against r²SCAN+rVV10": {"on_each_member's_sign": {"agree": 1, "disagree": 0, "too_close_to_tell": 1}, "on_each_pair's_order": {"agree": 1, "disagree": 0}, "mean_difference": -0.015, "mean_absolute_difference_as_percent_of_the_mean_size": 11.1, "mean_absolute_difference_in_changes_between_members_as_percent_of_their_mean_size": 12.0}, "rev-vdW-DF2 against r²SCAN+rVV10": {"on_each_member's_sign": {"agree": 1, "disagree": 0, "too_close_to_tell": 1}, "on_each_pair's_order": {"agree": 1, "disagree": 0}, "mean_difference": 0.005, "mean_absolute_difference_as_percent_of_the_mean_size": 18.5, "mean_absolute_difference_in_changes_between_members_as_percent_of_their_mean_size": 20.0}, "RPBE against r²SCAN+rVV10": {"on_each_member's_sign": {"agree": 1, "disagree": 0, "too_close_to_tell": 1}, "on_each_pair's_order": {"agree": 1, "disagree": 0}, "mean_difference": -0.02, "mean_absolute_difference_as_percent_of_the_mean_size": 22.2, "mean_absolute_difference_in_changes_between_members_as_percent_of_their_mean_size": 24.0}}}, {"quantity": "the segregation energy from a deep layer to a bare top site, whose covering atom goes to the gas as half a molecule, in eV", "methods_and_checks": ["Plane-wave PAW DFT on slabs in the DFT code, with no zero-point terms. The structures were relaxed with r²SCAN+rVV10, and any other method is a single point on those. This sort of step missed our check against measurements. Against 6 measured segregation enthalpies on Si(001) and Ge(001), r²SCAN+rVV10 was off by 0.29 eV on average (53% of their mean size), and too low in 4. On the same structures the error was 0.30 eV (53%) in HSE06-D3(BJ), 0.26 eV (47%) in rev-vdW-DF2, 0.28 eV (51%) in RPBE. Of 9 differences over 0.3 eV between those cases, r²SCAN+rVV10 had the right sign in 8, and was off by 0.39 eV (72%) on average. The references are all one laboratory's, from growth that may not have reached equilibrium, and no compound was checked. RPBE has no dispersion term, so can put a state that dispersion binds, as it does a large adsorbed molecule, far too high. The methods' agreement is therefore also counted without it. "], "members": [{"member": "(001)-2×1, in a cell of four dimers", "r²SCAN+rVV10": 2.27, "HSE06-D3(BJ)": 2.1, "rev-vdW-DF2": 2.33, "RPBE": 2.0}, {"member": "(110)", "r²SCAN+rVV10": 1.3, "HSE06-D3(BJ)": 1.09, "rev-vdW-DF2": 1.31, "RPBE": 0.65}], "agreement": {"margin": 0.03, "all methods but RPBE": {"on_each_member's_sign": {"agree": 2, "disagree": 0}, "on_each_pair's_order": {"agree": 1, "disagree": 0}}, "all methods": {"on_each_member's_sign": {"agree": 2, "disagree": 0}, "on_each_pair's_order": {"agree": 1, "disagree": 0}}, "HSE06-D3(BJ) against r²SCAN+rVV10": {"on_each_member's_sign": {"agree": 2, "disagree": 0}, "on_each_pair's_order": {"agree": 1, "disagree": 0}, "mean_difference": -0.19, "mean_absolute_difference_as_percent_of_the_mean_size": 10.6, "mean_absolute_difference_in_changes_between_members_as_percent_of_their_mean_size": 4.1}, "rev-vdW-DF2 against r²SCAN+rVV10": {"on_each_member's_sign": {"agree": 2, "disagree": 0}, "on_each_pair's_order": {"agree": 1, "disagree": 0}, "mean_difference": 0.035, "mean_absolute_difference_as_percent_of_the_mean_size": 2.0, "mean_absolute_difference_in_changes_between_members_as_percent_of_their_mean_size": 5.2}, "RPBE against r²SCAN+rVV10": {"on_each_member's_sign": {"agree": 2, "disagree": 0}, "on_each_pair's_order": {"agree": 1, "disagree": 0}, "mean_difference": -0.46, "mean_absolute_difference_as_percent_of_the_mean_size": 25.8, "mean_absolute_difference_in_changes_between_members_as_percent_of_their_mean_size": 39.2}}}]}